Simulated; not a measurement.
{"formula": "C8H14O8", "space_group": "P-1", "property": "orbital make-up of the electronic states", "method": {"name": "r²SCAN+rVV10, with Löwdin's projections of the states", "program": "our DFT code", "known_error": "In our tests on 61 crystals, our DFT code and VASP agreed within 0.05 eV on a centre and 1 point on a share nine times in ten, but another choice of orbitals often changes a share by 10 to 60% of itself, and typically moves a centre by 0.1 eV, or by 0.3 for an early metal's d and 0.7 for a metal's p."}, "notes": ["Our DFT code projects the states on free atoms' orbitals, made orthogonal by Löwdin's method, and our own script averages over energy, so counts and shares are approximate.", "A shell's centre is the mean energy of the middle 80% of its filled states, over all its element's atoms, and its marks are the means around their 10% and 90% points. Its count includes its share of the bonds, so a formally empty shell has one too.", "What a shell has below the lowest energy that is counted, as in the 2s bands of N, O and F, is left out, so its count can be short.", "Energies are from the valence-band top, and states are counted down to −12 eV. A shell may have gaps between its marks, so its centre is a mean and needn't be a level. Weight in a distant band can pull a mark far out, and the centre too.", "The shares of the highest filled and the lowest empty state are means over any states that are degenerate with them. Those within 0.3 eV can differ, since a flatter band nearby can outweigh that state.", "The rest of the states lies in shells that aren't named, such as most elements' outer s, or in no orbital, as between the atoms.", "The remaining notes are on the crystal's structure and ground state.", "In a crystal of molecules, the gap in r²SCAN+rVV10 was typically 35 to 45% narrower than by G₀W₀ in our tests."], "values": {"filled_shells": {"C 2p": {"electrons_per_atom": 2.5, "centre_eV": -4.64, "lower_mark_eV": -8.2, "upper_mark_eV": -1.7}, "H 1s": {"electrons_per_atom": 0.6, "centre_eV": -4.95, "lower_mark_eV": -9.7, "upper_mark_eV": -1.8}, "O 2p": {"electrons_per_atom": 4.6, "centre_eV": -3.21, "lower_mark_eV": -7.3, "upper_mark_eV": -0.4}}, "shares_within_0.3_eV_of_the_valence_band_top_percent": {"O 2p": 82, "C 2p": 14, "H 1s": 2, "the rest": 3}, "shares_within_0.3_eV_of_the_conduction_band_bottom_percent": {"C 2p": 53, "O 2p": 33, "H 1s": 7, "the rest": 6}, "shares_of_the_highest_filled_state_percent": {"O 2p": 79, "C 2p": 17, "H 1s": 2, "the rest": 3}, "shares_of_the_lowest_empty_state_percent": {"C 2p": 54, "O 2p": 33, "H 1s": 6, "the rest": 7}}, "structure": {"cell": {"a": 7.716, "b": 7.961, "c": 9.113, "alpha": 95.5, "beta": 109.23, "gamma": 107.13}, "sites": [["C", "2i", 0.0595, 0.2976, 0.1344], ["C", "2i", 0.0631, 0.2694, 0.5458], ["C", "2i", 0.1157, 0.7812, 0.4121], ["C", "2i", 0.2532, 0.3437, 0.6949], ["C", "2i", 0.278, 0.9609, 0.2727], ["C", "2i", 0.2889, 0.197, 0.7853], ["C", "2i", 0.3803, 0.5056, 0.2272], ["C", "2i", 0.4219, 0.4255, 0.6407], ["H", "2i", -0.0052, 0.4018, 0.1359], ["H", "2i", 0.0177, 0.8181, 0.829], ["H", "2i", 0.0596, 0.2579, 0.0167], ["H", "2i", 0.057, 0.3737, 0.4769], ["H", "2i", 0.0639, 0.1525, 0.473], ["H", "2i", 0.2398, 0.042, 0.1865], ["H", "2i", 0.2717, 0.4605, 0.9041], ["H", "2i", 0.298, 0.8434, 0.2191], ["H", "2i", 0.3437, 0.9751, 0.768], ["H", "2i", 0.3268, 0.7133, 0.8205], ["H", "2i", 0.4105, 0.041, 0.3742], ["H", "2i", 0.3933, 0.5326, 0.5817], ["H", "2i", 0.4257, 0.3231, 0.5539], ["H", "2i", 0.4826, 0.1419, 0.0582], ["O", "2i", 0.1148, 0.9055, 0.3236], ["O", "2i", 0.2441, 0.7171, 0.4514], ["O", "2i", 0.2346, 0.479, 0.795], ["O", "2i", 0.2583, 0.3633, 0.2503], ["O", "2i", 0.2977, 0.2065, 0.9225], ["O", "2i", 0.3085, 0.0668, 0.7009], ["O", "2i", 0.3346, 0.5746, 0.1135], ["O", "2i", 0.3898, 0.8433, 0.8623]], "relaxed_in": "r²SCAN+rVV10", "starting_structure": "a measured one from the Crystallography Open Database"}, "ground_state": {"method": "r²SCAN+rVV10", "program": "our DFT code", "energy_above_hull_meV_per_atom": 160, "magnetic_order": "none"}, "notes_on_the_results": {"notes": ["The remaining notes are on the crystal's structure and ground state.", "Its volume ends 9% smaller than in the measured structure from which it began. The calculation leaves out thermal and zero-point expansion."]}, "run_times": {"this_property": ["Our DFT code, r²SCAN+rVV10 single point with density of states (60 atoms, 48 k-points, 448-point k-mesh for the density of states): 2.4 min on 16 vCPUs (AMD EPYC)."]}}